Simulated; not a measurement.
{"formula": "HfNbSi", "space_group": "P4/nmm", "property": "optical response and colour of a metal", "method": {"name": "r²SCAN", "program": "dft", "known_error": "In our tests on 21 metals, its reflectance near 633 nm missed the measured one by 4 percentage points in the median, but by 19 to 28 in copper, TiN and AuAl₂, and in an earlier test by 38 in VN."}, "notes": ["The spectrum is that of independent particles, without local fields or spin–orbit coupling. The free electrons' damping isn't calculated, but taken as 0.1 eV. The transitions between bands are smeared by 0.1 eV, and their lifetimes, which would smooth peaks and dips, are left out.", "A reflectance is a flat surface's at normal incidence, and the colour is that of its mirror reflection in daylight. They and ε are means over polarisations. The film is free-standing and has that mean ε, and the sunlight is AM1.5G. The sphere is far smaller than the wavelength, and a value for a range is a mean over photon energy. The dip is the lowest clear local minimum from 390 to 750 nm, and its place is only rough.", "The lowest plasmon is taken as the first energy at which ε₁ rises through zero with an ε₂ under 2, or under 5 if that zero is sharp. The strongest peak of energy loss can lie far higher. Over 8 eV ε₁ often grazes zero, so the plasmon can be many eV wide, and another zero could have counted. Its energy hasn't been tested against measurement."], "caution": "The crystal's structure or ground state is in some doubt; see the notes after the results.", "structure": {"origin_choice": 2, "cell": {"a": 3.794, "c": 7.388}, "sites": [["Hf", "2c", 0.25, 0.25, 0.3639], ["Nb", "2a", 0.75, 0.25, 0], ["Si", "2c", 0.25, 0.25, 0.7366]], "relaxed_in": "r²SCAN", "starting_structure": "a calculated one, made by putting other elements into a structure from the Materials Project or the Crystallography Open Database and relaxing it with the learned potential PET-OMat"}, "values": {"unscreened_plasma_energy_of_free_electrons_eV": 4.43, "least_unscreened_plasma_energy_over_polarisations_eV": 3.26, "polarisation_of_plasmon_and_onset": "across c", "lowest_plasmon_eV": 18.34, "interband_onset_eV": null, "reflectance_percent": {"450 nm": 54, "550 nm": 49, "633 nm": 53, "650 nm": 54}, "permittivity_at_633_nm": {"ε1": 1.4, "ε2": 21}, "dip_in_reflectance": {"wavelength_nm": 550, "reflectance_percent": 49}, "interband_ε2": {"0.5 eV": 38, "0.75 eV": 39, "1 eV": 34, "1.25 eV": 33, "1.5 eV": 27, "2 eV": 20, "3 eV": 19, "5 eV": 8.0}, "colour_CIELAB": {"L*": 76, "a*": 3, "b*": -3, "C*": 4}, "sunlight_absorbed_by_an_opaque_piece_percent": 43, "daylight_through_a_10_nm_film_percent": 23, "width_of_hyperbolic_range_eV": 0.0, "absorption_of_a_small_sphere_in_water_um2_per_um3": {"400 to 700 nm": 12, "700 to 1350 nm": 4.9}, "mean_interband_ε2_from_800_to_2500_nm": 34}, "ground_state": {"method": "r²SCAN", "program": "dft", "energy_above_hull_meV_per_atom": 31, "magnetic_order": "none"}, "notes_on_the_results": {"notes": ["The free electrons' plasma energy is 4.43 eV (4.9 across c and 3.3 along c). The plasmon is given for light polarised across c, where the crystal conducts best. That polarisation's ε₁ first rises through zero at 1.52 eV, but with an ε₂ of 22 that is too damped to count as a plasmon. The lowest zero that is sharp, or has little loss, is the plasmon at 18.34 eV.", "Up to 8 eV, the mean ε₂ of the transitions between bands has local peaks of 9.0 at 5.5 eV and 11 at 7.6 eV. For light polarised across c, the ε₂ of the transitions between bands is already over 1 at 0.3 eV, the lowest energy that is looked at, so no onset is given. A clear window, in which it stays under 1 just above the plasmon, is looked for only where the plasmon lies under 5 eV.", "At 633 nm, by axis, ε is 2.7 + 19i across c and −1.2 + 25i along c. Depending on the polarisation, it reflects 51% across c and 58% along c, a contrast of 7 points.", "Between 0.5 and 5 eV, a small sphere of it in water absorbs with its most prominent peak at 4.72 eV, where its cross-section for each volume is 61 μm² per μm³ and ε is 0.15 + 5.7i for the polarisation that absorbs most. The sphere's plasmon needs ε₁ near −3.5 and a small ε₂.", "From 4.71 eV to 7.18 eV, ε₁ is negative for one polarisation and positive for another, and that is the widest of several such stretches. But to count as hyperbolic it has to be larger in size than ε₂ in both, and no such range is 0.05 eV wide. Within that stretch it comes nearest at 6.60 eV, where ε is −1.6 + 7.0i across c and 1.4 + 6.2i along c.", "The remaining notes are on the crystal's structure and ground state.", "The crystal lies 31 meV per atom above another structure of this formula, one from OQMD in space group Pnma."]}, "run_times": {"this_property": ["r²SCAN single point with independent-particle optics (6 atoms, 512 k-points, 96 bands, k·p interpolation between the k-points): 54 s on 4 vCPUs (Intel Xeon)."]}}